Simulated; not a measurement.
{"formula": "BaSbSe2F", "space_group": "P-1", "property": "electric field gradients and quadrupole couplings", "method": {"name": "r²SCAN+rVV10", "program": "dft", "known_error": "In our tests on 74 crystals, 83 quadrupole couplings of various elements lay typically 10% from the measured ones, and within 25% four times in five, though small ones can be far off."}, "notes": ["The gradients are for atoms at rest. Vzz is the tensor's principal value of largest size. A coupling is the size of eQVzz/h, for the isotope's tabulated quadrupole moment Q (Stone, IAEA, INDC(NDS)-0833, 2021). A site's number counts its element's sites in the structure's order.", "Spin–orbit coupling is left out, which can move the gradients at and beside Sb. In our tests it moved some heavy elements' by next to nothing, and Bi's in Bi₂Se₃ by over half.", "The remaining notes are on the crystal's structure and ground state.", "The gap in r²SCAN+rVV10 is typically 20 to 30% too narrow, by our tests."], "caution": "Some of these results are doubtful; see the notes after them.", "values": {"sites": {"Ba1": {"Vzz_1e21_V_per_m2": 5.47, "asymmetry": 0.16, "isotope": "137Ba", "quadrupole_coupling_size_MHz": 31.2, "highest_NQR_line_MHz": 15.7}, "Ba2": {"Vzz_1e21_V_per_m2": 6.15, "asymmetry": 0.1, "isotope": "137Ba", "quadrupole_coupling_size_MHz": 35.1, "highest_NQR_line_MHz": 17.6}, "Sb1": {"Vzz_1e21_V_per_m2": -25.5, "asymmetry": 0.34, "Vzz_axis": "at 39° to its shortest bond (to Se)", "isotope": "121Sb", "quadrupole_coupling_size_MHz": 335, "highest_NQR_line_MHz": 98.1}, "Sb2": {"Vzz_1e21_V_per_m2": -25.6, "asymmetry": 0.38, "Vzz_axis": "at 37° to its shortest bond (to Se)", "isotope": "121Sb", "quadrupole_coupling_size_MHz": 337, "highest_NQR_line_MHz": 98.3}, "Se1": {"Vzz_1e21_V_per_m2": -37.7, "asymmetry": 0.31}, "Se2": {"Vzz_1e21_V_per_m2": 32.9, "asymmetry": 0.03}, "Se3": {"Vzz_1e21_V_per_m2": 32.5, "asymmetry": 0.02}, "Se4": {"Vzz_1e21_V_per_m2": -39.2, "asymmetry": 0.34}, "F1": {"Vzz_1e21_V_per_m2": -0.155, "asymmetry": 0.91}, "F2": {"Vzz_1e21_V_per_m2": 0.153, "asymmetry": 0.94}}}, "structure": {"cell": {"a": 6.23, "b": 6.332, "c": 13.815, "alpha": 94.9, "beta": 85.35, "gamma": 90.18}, "sites": [["Ba", "2i", 0.228, 0.0154, 0.1065], ["Ba", "2i", 0.272, 0.4761, 0.8923], ["Sb", "2i", 0.2649, -0.0307, 0.6255], ["Sb", "2i", 0.2303, 0.621, 0.3747], ["Se", "2i", 0.1628, 1.0301, 0.3716], ["Se", "2i", 0.2124, 0.5282, 0.1956], ["Se", "2i", 0.2886, 0.957, 0.8055], ["Se", "2i", 0.3446, 0.3747, 0.6176], ["F", "2i", -0.0003, 0.746, 0.9982], ["F", "2i", 0.4999, 0.2489, 0.0016]], "relaxed_in": "r²SCAN+rVV10", "starting_structure": "a calculated one from the Alexandria database"}, "ground_state": {"method": "r²SCAN+rVV10", "program": "dft", "energy_above_hull_meV_per_atom": 0, "magnetic_order": "none"}, "notes_on_the_results": {"notes": ["By Löwdin's projections, Sb1's p orbital along the axis of Vzz holds 1.03 electrons, and the two across it 0.78 each on average; Sb2's p orbital along the axis of Vzz holds 1.03 electrons, and the two across it 0.78 each on average. These counts move charge from anions to cations, so they compare only between sites with like neighbours, and to about 0.03 electron. In our tests such counts followed large changes of a gradient, but not always those of about 10%.", "Where the asymmetry is near 1, Vzz's sign and axis say little.", "The remaining notes are on the crystal's structure and ground state.", "The crystal's relaxation moved far from the starting structure."]}, "run_times": {"this_property": ["r²SCAN+rVV10 single point with electric field gradients (20 atoms, 72 k-points): 28 s on 16 vCPUs (AMD EPYC).", "r²SCAN+rVV10 single point (20 atoms, 72 k-points): 32 s on 16 vCPUs (AMD EPYC).", "Together these used 16 vCPU-minutes."]}}